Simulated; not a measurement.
{"property": "migration barrier of a dopant or an impurity", "host": "SnO2", "host_structure": "rutile", "guest": "Ca", "defect": "interstitial Ca", "charge": 2, "unpaired_electrons": 0, "choice_of_charge": "Only this charge was tried. It needn't be the stable one at a given Fermi level.", "definition": "The highest point of the lowest path that was found on which the guest can travel without end in at least one direction, counted from the defect's lowest form (a form is a relaxed local minimum), at a fixed charge and spin. As for diffusion in equilibrium, the path needn't pass through that form, though a guest that starts there has to get out of it first. The guest may take a host atom's site while that atom stays beside it (within 3.3 Å for the lowest form, unless the path has a lower one, and about 4.7 Å on the way, or 0.3 Å more in the larger cell). It leaves out the energy to form the defect, and any trapping at others.", "method": "Plane-wave PAW DFT in our DFT code, on the host's r²SCAN lattice, with the supercell fixed and all atoms free. Forms were relaxed from many starts and joined by climbing-image elastic bands, in r²SCAN at 420 eV, in 72 sites with one mean-value k-point. The search then went on from its low forms and hops in 270 sites with one mean-value k-point. In all it took 60 relaxations and 34 bands in r²SCAN. r²SCAN's barrier is from single points on the deciding structures, at 520 eV with 2×2×2 k-points. HSE06's adds to each of those the change from r²SCAN to HSE06 in the 72-site cell, where both relaxed the forms and the bands. HSE06 had no search of its own. The barrier has no spin polarisation. Single points at 420 eV, with the searches' k-points, then tested the lowest form and the highest saddle against r²SCAN's triplet and, if that lay under 2.5 eV above, against a start with opposite spins. Warnings about magnetism can come from those. A charged cell has a uniform background, and no correction, which would nearly cancel in a barrier. There is no zero-point, thermal, spin–orbit or added dispersion term.", "known_errors": "Against measured barriers of interstitials, r²SCAN missed 13 in covalent semiconductors, mostly silicon, by 0.11 eV on average (at worst 0.75 too low); 5 of H, Li and He in TiO₂, SnO₂ and In₂O₃ by 0.42 eV on average (at worst 1.15 too low); and 10 loosely measured ones, most in nitrides, by 0.43 eV on average (at worst 1.15 too low). HSE06 did about as well. None was of a halogen or in HfO₂, ZrO₂ or Al₂O₃, and a measured barrier can include trapping or be along a harder direction. The search can miss a lower form or path. A second one, with other random starts and twice the effort, moved 3 of 97 barriers by over 0.1 eV. VASP, on the same structures, came within 0.02 eV of 18 r²SCAN barriers of closed-shell defects in hosts with a gap, on average, and 0.11 at worst.", "migration_barrier_eV": {"r2SCAN": 0.21, "HSE06": 0.23}, "r2SCAN_barrier_is_for_travel": "along [0 0 1]", "directions": {"about": "These are r²SCAN's as relaxed, and those by extent count from form A. Directions and planes are in the conventional cell, and stand for their equivalents, which together may span more dimensions than one path does. All but the lowest had a lighter search, and so are upper bounds.", "r2SCAN_barriers_by_extent_of_travel_eV": {"along [0 0 1]": 0.21, "in all three dimensions": 1.86}}, "path": {"about": "Structures and energies here are r²SCAN's as relaxed, before the final single points, and energies count from form A. A letter stands for all of a form's copies by symmetry, and a hop may be taken either way. Up to five of the lowest forms are listed, with those on the path. Other atoms than those named may lie well off their sites.", "forms": {"A": {"r2SCAN_energy_eV": 0.0, "is": "Ca between the sites. Nearest to the guest are 6 O at 2.10 to 2.25 Å."}, "B": {"r2SCAN_energy_eV": 0.32, "is": "Ca 0.8 Å from a site of Sn, with a displaced Sn atom 2.9 Å from it. Nearest to the guest are 3 O at 2.09 to 2.11 Å and 1 O at 2.56 Å."}}, "hops": [{"hop": 1, "between": ["A", "A"], "largest_moves": "Ca by 1.6 Å", "r2SCAN_energies_along_it_eV": [0.0, 0.1, 0.21, 0.11, 0.0], "is_the_highest": true}], "a_sequence_of_hops_that_repeats": [1], "at_the_highest_saddle": "Nearest to the guest are 4 O at 2.11 Å."}, "r2SCAN_as_relaxed_by_sites_in_the_supercell_eV": {"72": 0.23, "270": 0.21, "72, for the larger cell's form and saddle": 0.23}, "structures": {"about": "The cells are the host's r²SCAN ones. The atoms are those within 4.5 Å of the guest, in Å from it, as r²SCAN relaxed them. The saddle needn't lie beside the lowest form.", "space_group": "P4_2/mnm (136)", "conventional_cell_ang": [[4.76, 0.0, 0.0], [0.0, 4.76, 0.0], [0.0, 0.0, 3.2]], "supercell_ang": [[14.28, 0.0, 0.0], [0.0, 14.28, 0.0], [0.0, 0.0, 16.002]], "lowest_form": ["Ca 0.00 0.00 0.00", "O -1.18 -1.74 0.00", "O 1.18 1.74 0.00", "O 1.45 -0.87 -1.49", "O -1.45 0.87 -1.49", "O -1.45 0.87 1.49", "O 1.45 -0.87 1.49", "Sn 2.75 0.07 0.00", "Sn -2.75 -0.07 0.00", "Sn -0.02 -2.54 -1.63", "Sn 0.02 2.54 -1.63", "Sn 0.02 2.54 1.63", "Sn -0.02 -2.54 1.63", "O 0.93 -3.32 0.00", "O -0.93 3.32 0.00", "O -0.90 -1.46 -3.15", "O 0.90 1.46 -3.15", "O -0.91 -1.47 3.16", "O 0.90 1.47 3.16", "O 3.38 0.94 -1.67", "O -3.39 -0.94 -1.67", "O 3.38 0.94 1.67", "O -3.39 -0.93 1.67", "Sn 2.36 -0.02 -3.20", "Sn -2.36 0.02 -3.20", "Sn 2.36 -0.02 3.20", "Sn -2.36 0.02 3.20", "O -3.93 1.50 0.00", "O 3.93 -1.50 0.00"], "highest_saddle": ["Ca 0.00 0.00 0.00", "O -1.07 -1.65 -0.76", "O -1.65 1.08 0.76", "O 1.65 -1.08 0.76", "O 1.07 1.65 -0.76", "O -0.83 -1.40 2.25", "O 0.83 1.40 2.25", "O -1.40 0.83 -2.25", "O 1.40 -0.83 -2.25", "Sn 0.04 -2.69 0.83", "Sn -0.04 2.69 0.83", "Sn -2.69 -0.04 -0.83", "Sn 2.69 0.04 -0.83", "Sn 2.42 -0.02 2.40", "Sn -2.42 0.02 2.40", "Sn -0.02 -2.42 -2.40", "Sn 0.02 2.42 -2.40", "O -3.36 -0.94 0.83", "O 3.36 0.94 0.83", "O -0.94 3.36 -0.83", "O 0.94 -3.36 -0.83", "O 0.94 -3.36 2.47", "O -0.94 3.36 2.47", "O -3.36 -0.94 -2.47", "O 3.36 0.94 -2.47", "O -1.49 -3.95 0.82", "O 1.49 3.95 0.82", "O -3.95 1.49 -0.82", "O 3.95 -1.49 -0.82", "O 1.44 -0.91 3.98", "O -1.44 0.91 3.98", "O 0.91 1.44 -3.98", "O -0.91 -1.44 -3.98"]}, "warnings_in_any_run_including_those_set_aside": {"cutoff_below_recommended": "The cutoff of 420 eV is below the recommended 500 eV.", "lost_moment": "An atom or the cell lost its initial magnetic moment."}, "run_times": ["a first look at one charge, with several r²SCAN relaxations side by side, in our DFT code (73 atoms): 183 s on 16 vCPUs (AMD EPYC).", "a stretch of the search, which is many r²SCAN relaxations and elastic bands, in our DFT code, 2 runs (73 to 271 atoms): 1,947 to 2,738 s each on 16 vCPUs (AMD EPYC).", "r²SCAN single point, in our DFT code, 2 runs (73 atoms): 15 to 16 s each on 16 vCPUs (AMD EPYC).", "r²SCAN single point, at the higher cutoff and on the finer mesh, in our DFT code, 2 runs (271 atoms): 333 to 402 s each on 16 vCPUs (AMD EPYC).", "relaxations in r²SCAN and then in HSE06, in our DFT code (73 atoms): 82 s on 16 vCPUs (AMD EPYC).", "elastic bands in r²SCAN and then in HSE06, with their ends' relaxations, in our DFT code (73 atoms): 227 s on 16 vCPUs (AMD EPYC).", "HSE06 single point, in our DFT code (73 atoms): 44 s on 16 vCPUs (AMD EPYC).", "r²SCAN single points that test a closed shell against spin-polarised states, in our DFT code, 3 runs (73 to 271 atoms): 37 to 662 s each on 16 vCPUs (AMD EPYC)."]}